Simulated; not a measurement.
{"formula": "Cu2SiS3", "space_group": "Cc", "property": "Pockels effect", "method": {"name": "r²SCAN perturbation theory for χ⁽²⁾, the Raman tensors, the Born charges and the vibrations at Γ, in a clamped cell at 0 K and at low optical frequency", "program": "The DFT code, with our own scripts for combining those by Veithen, Gonze and Ghosez's formula", "known_error": "In our tests on three crystals whose gaps in r²SCAN are under 1.5 eV, CdSe's r was 0.9 times the measured one, GaAs's 1.4 times, and CuCl's had the wrong sign."}, "notes": ["r is in Voigt's notation, with x along a, y along b and z normal to both. Symmetry gives the entries that aren't listed, and all change sign in the inverted crystal.", "Each largest value is over all polarisations of the light and directions of the field. The field's sense, which isn't given, is the one that makes r positive, and its parts' signs follow that.", "A field E changes the refractive index n by −n³rE/2.", "Copper's filled 3d levels lie too high in r²SCAN, which often makes the gap far too narrow, so the electrons' response may be several times too large.", "The electrons' and the ions' parts are given for the six largest entries only.", "The remaining notes are on the crystal's structure and ground state.", "A crystal with this formula and space group has been made, but this one began from another, predicted structure, and needn't have the same arrangement of atoms.", "r²SCAN puts Cu's and Ag's filled d levels too high, so such a compound's gap is typically 0.6 to 1.1 eV too narrow, and can close."], "caution": "The crystal's structure or ground state is in some doubt; see the notes after the results.", "values": {"largest_r_pm_per_V": 6.44, "largest_n3r_pm_per_V": 157, "largest_n3r_over_the_permittivity_along_the_field_pm_per_V": 13.6, "of_the_largest_r": {"light_polarised": "at θ = 13° from z and φ = 180° from x", "field": "at θ = 28° from z and φ = 180° from x", "electrons_part_pm_per_V": 5.64, "ions_part_pm_per_V": 0.8, "clamped_permittivity_along_the_field": 11.6, "vibrations_that_give_most": [{"frequency_cm-1": 339, "part_pm_per_V": 1.0, "kinetic_energy": "61% on S and 39% on Si"}, {"frequency_cm-1": 282, "part_pm_per_V": -0.75, "kinetic_energy": "75% on S and 20% on Cu"}, {"frequency_cm-1": 365, "part_pm_per_V": 0.29, "kinetic_energy": "86% on S and 13% on Si"}]}, "r_pm_per_V": {"r33": 5.4, "r11": 3.95, "r31": -2.74, "r42": 2.48, "r23": 1.99, "r51": 1.4, "r53": -1.21, "r13": 0.69, "r21": -0.49, "r62": 0.31}, "electrons_parts_pm_per_V": {"r33": 5.43, "r11": 4.06, "r31": -1.14, "r42": 1.84, "r23": 1.96, "r51": 0.71}, "ions_parts_pm_per_V": {"r33": -0.03, "r11": -0.1, "r31": -1.6, "r42": 0.64, "r23": 0.03, "r51": 0.68}, "refractive_indices_for_light_polarised": {"at θ = 88° from z and φ = 180° from x": 2.77, "along b": 2.821, "at θ = 2° from z and φ = 0° from x": 2.91}}, "structure": {"cell": {"a": 10.975, "b": 6.319, "c": 7.01, "beta": 120.54}, "sites": [["Cu", "4a", 0, 0.0807, 0], ["Cu", "4a", 0.1671, 0.4139, 0.5263], ["Si", "4a", 0.3163, 0.0831, 0.9914], ["S", "4a", 0.1274, 0.0865, 0.3744], ["S", "4a", 0.2924, 0.4044, 0.9005], ["S", "4a", 0.4456, 0.0746, 0.3682]], "relaxed_in": "r²SCAN", "starting_structure": "a calculated one from the Alexandria database"}, "ground_state": {"method": "r²SCAN", "program": "dft", "energy_above_hull_meV_per_atom": 22, "magnetic_order": "none"}, "notes_on_the_results": {"notes": ["The electrons' response keeps r²SCAN's own gap, which is about 1.0 eV on its k-mesh, though a mesh can miss the band edges. The cell is clamped, as above its acoustic resonances, so the part that a piezoelectric strain adds is left out.", "The product n³r is largest for about the same light and field as r.", "The ratio of n³r to the clamped permittivity along the field is largest for about the same light and field as r.", "The remaining notes are on the crystal's structure and ground state.", "Another structure of this formula, one from the Materials Project in space group Cc too but with its atoms arranged differently, lies 16 meV per atom below the crystal."]}, "run_times": {"this_property": ["r²SCAN DFPT Raman tensors and χ⁽²⁾ with their ground state (12 atoms, 4×4×4 k-mesh, 294-point k-mesh for the density and further k-points of its own for the field's response): 16 min on 16 vCPUs (AMD EPYC).", "r²SCAN DFPT Γ-point phonons, permittivity and Born charges with their ground state (12 atoms, 120 k-points, further k-points of its own for the field's response): 1.7 min on 16 vCPUs (AMD EPYC).", "Together these used 4.7 vCPU-hours."]}}